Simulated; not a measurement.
{"material": "CaZn5", "space_group": "P6/mmm (191)", "method": "Plane-wave PAW DFT in our DFT code, on a perfect, fully ordered crystal, which may really be disordered, or stable only at another pressure or temperature. The main method, r²SCAN, relaxed it at 0 K within its space group, and searched its primitive cell for a lower electronic or magnetic state. Its Fermi surface is in r²SCAN, PBEsol, LAK (the meta-GGA of Lebeda, Aschebrock and Kümmel) and HSE06, all from that structure and any moments, with no further search. Spin–orbit coupling is left out unless it's named. The interpolated bands were cut into sheets at a row of energies, for a thermal mean at 295 K, and Chambers's formula was summed over the electrons' semiclassical orbits on them, without magnetic breakdown. Except in any section on phonons, the scattering isn't calculated. Every state is assumed to have either the same mean free path λ or the same relaxation time, whose size then cancels from the weak-field Hall coefficient. In r²SCAN, PBEsol, LAK and HSE06 the sheets are the program's coarser ones, since the run with the usual ones failed. The Hall tensors for assumed scattering in r²SCAN, PBEsol, LAK and HSE06, at 295 K, and any bands' parts of them, come instead from further runs, in which our own code summed the weak-field limit of Chambers's formula over the sheets' triangles, with no orbits. Those sheets were cut at the usual accuracy, though in r²SCAN, PBEsol, LAK and HSE06 without the program's optional refinement.", "definitions": "The Hall tensor R is that of E = (R B) × J, and is negative for electrons. Its mean is a third of its trace. The Hall density is 1/|eR|, from that mean, and counts the carriers only for a single round pocket. ρλ is the resistivity times an equal path, and its mean is that of the mean conductivity. The Hall mobility is the size of the mean R over the mean resistivity, so in an anisotropic metal it mixes directions. It's left out where the anisotropy is extreme, or puts it above the mobility for every choice of axes. The ballistic conductance is per area of the named plane. x lies along a, y in the plane of a and b, and z at right angles to both.", "tests": "Our tests, as shares of a Hall tensor's largest component (or of 0.5e-10 m³/C, if that is more), for assumed scattering: in the main method, finer meshes and sheets moved about 4,000 metals' tensors at 0 K by a median 0.3%, about one in 100 by over 10%, and the worst by 56%. Our own sum over the triangles stands in for the orbits where the usual sheets failed, where ρλ differs over tenfold between directions, or where the tensors at 0 and 295 K lie very far apart. In PBEsol, VASP with BoltzTraP2 repeated 131 cells of up to 8 atoms within a median 2.5% for equal paths and 5% for equal times, though a tenth were over about 20% off, and the worst 73%. The finer settings moved the mean transverse magnetoresistance at 100 T nm by a median 0.3% of itself and up to 20%, where it's over 0.001%. HSE06's k-mesh is twice as coarse as the others', and neither it nor the phonons' meshes were tested.", "lab_check": "Our Hall coefficients missed their lab check, which was fixed beforehand for equal paths. In 15 nonmagnetic compounds at room temperature, two of them silicides and none an aluminide, the main method's differed from the measured ones by a median 59%, with one sign wrong, and 5 of 14 elements' signs were wrong too. For equal times the compounds' differed by 57%, with no sign wrong. With the phonons' own scattering they differed by 39%, with no sign wrong, in the 14 that gave a value. Most of the measurements are of films or were read off figures, and three doubtful ones were left out. Other studies of three of our worst misses, which we looked for only afterwards, differ from those used by up to tenfold and lie nearer to ours, so these figures may overstate our errors up to twofold.", "series": ["The Ca–Zn system: Hall coefficients", "Crystals in P6/mmm with 2+3 Zn and 1 X in the primitive cell: Hall coefficients", "Crystals in P6/mmm with 1 Ca and 2+3 X in the primitive cell: Hall coefficients"], "doubts": ["Some of these results are doubtful; see the notes after them."], "with_the_phonons'_scattering": "Its phonons weren't calculated, so its stability is unchecked too.", "Hall_coefficient_at_295_K_for_assumed_scattering_1e-10_m3_C": {"r²SCAN": {"equal_mean_free_paths": {"field along a": 1.72, "field along c": 0.462, "mean": 1.3}, "equal_relaxation_times": {"field along a": 0.729, "field along c": 1.21, "mean": 0.89}}, "PBEsol": {"equal_mean_free_paths": {"field along a": 1.63, "field along c": 0.158, "mean": 1.14}, "equal_relaxation_times": {"field along a": 0.598, "field along c": 0.763, "mean": 0.653}}, "LAK": {"equal_mean_free_paths": {"field along a": 1.75, "field along c": 0.546, "mean": 1.34}, "equal_relaxation_times": {"field along a": 0.803, "field along c": 1.28, "mean": 0.961}}, "HSE06": {"equal_mean_free_paths": {"field along a": 1.74, "field along c": 0.526, "mean": 1.34}, "equal_relaxation_times": {"field along a": 0.796, "field along c": 1.14, "mean": 0.912}}}, "its_mean_for_equal_paths": {"sign": "All 4 methods with a value have it positive, though they share that assumption.", "range_across_methods_1e-10_m3_C": 0.2, "as_percent_of_their_mean_size": 16.0}, "from_that_mean": {"r²SCAN": {"sign": "as of holes", "Hall_density_1e22_per_cm3": 4.8, "Hall_density_per_atom": 0.818, "Hall_mobility_for_each_nm_of_path_cm2_V_s": 1.08}, "PBEsol": {"sign": "as of holes", "Hall_density_1e22_per_cm3": 5.47, "Hall_density_per_atom": 0.932, "Hall_mobility_for_each_nm_of_path_cm2_V_s": 0.969}, "LAK": {"sign": "as of holes", "Hall_density_1e22_per_cm3": 4.64, "Hall_density_per_atom": 0.79, "Hall_mobility_for_each_nm_of_path_cm2_V_s": 1.11}, "HSE06": {"sign": "as of holes", "Hall_density_1e22_per_cm3": 4.67, "Hall_density_per_atom": 0.796, "Hall_mobility_for_each_nm_of_path_cm2_V_s": 1.12}}, "by_band_in_r²SCAN_for_equal_paths": {"about": "The bands near the Fermi level, upwards in energy, but for those with next to no part. Two that a screw axis sticks together on a face of the zone count as one.", "bands": [{"percent_of_the_conductivity": 2.5, "part_of_the_mean_Hall_coefficient_1e-10_m3_C": 0.417}, {"percent_of_the_conductivity": 6.0, "part_of_the_mean_Hall_coefficient_1e-10_m3_C": 0.816}, {"percent_of_the_conductivity": 45.4, "part_of_the_mean_Hall_coefficient_1e-10_m3_C": 1.17}, {"percent_of_the_conductivity": 46.1, "part_of_the_mean_Hall_coefficient_1e-10_m3_C": -1.1}]}, "magnetoresistance": {"about": "The rise of the resistivity in a field, in % and to no finer than 0.001, for equal paths. It depends only on the field times the path. A mean is over fields and currents along x, y and z. These values have no lab check.", "transverse_mean": {"r²SCAN": {"100 T nm": 2.5, "1000 T nm": 57.0}, "PBEsol": {"100 T nm": 2.6, "1000 T nm": 59.0}, "LAK": {"100 T nm": 2.6, "1000 T nm": 57.0}, "HSE06": {"100 T nm": 2.7, "1000 T nm": 58.0}}, "longitudinal_mean": {"r²SCAN": {"100 T nm": 1.1, "1000 T nm": 17.0}, "PBEsol": {"100 T nm": 1.1, "1000 T nm": 17.0}, "LAK": {"100 T nm": 1.2, "1000 T nm": 18.0}, "HSE06": {"100 T nm": 1.2, "1000 T nm": 18.0}}, "in_r²SCAN_at_100_T_nm": {"field along x": {"current along x": 1.2, "current along y": 2.6, "current along z": 2.3}, "field along y": {"current along x": 2.5, "current along y": 1.3, "current along z": 2.4}, "field along z": {"current along x": 2.7, "current along y": 2.8, "current along z": 0.78}}}, "Fermi_surface": {"r²SCAN": {"rho_lambda_1e-16_ohm_m2": {"along a": 12.5, "along c": 11.1, "mean": 12.0}, "mean_speed_1e5_m_s": 9.65, "ballistic_conductance_1e15_S_m2": {"(0001)": 0.57, "(10-10)": 0.56, "(11-20)": 0.589, "(10-11)": 0.654}}, "PBEsol": {"rho_lambda_1e-16_ohm_m2": {"along a": 12.3, "along c": 10.8, "mean": 11.8}, "mean_speed_1e5_m_s": 9.17, "ballistic_conductance_1e15_S_m2": {"(0001)": 0.586, "(10-10)": 0.573, "(11-20)": 0.602, "(10-11)": 0.669}}, "LAK": {"rho_lambda_1e-16_ohm_m2": {"along a": 12.6, "along c": 11.4, "mean": 12.1}, "mean_speed_1e5_m_s": 9.78, "ballistic_conductance_1e15_S_m2": {"(0001)": 0.552, "(10-10)": 0.557, "(11-20)": 0.586, "(10-11)": 0.644}}, "HSE06": {"rho_lambda_1e-16_ohm_m2": {"along a": 12.4, "along c": 11.2, "mean": 11.9}, "mean_speed_1e5_m_s": 10.7, "ballistic_conductance_1e15_S_m2": {"(0001)": 0.563, "(10-10)": 0.566, "(11-20)": 0.595, "(10-11)": 0.656}}}, "at_0_K": {"Hall_coefficient_1e-10_m3_C": {"r²SCAN": {"equal_mean_free_paths": {"field along a": 1.72, "field along c": 0.455, "mean": 1.3}, "equal_relaxation_times": {"field along a": 0.722, "field along c": 1.19, "mean": 0.878}}}, "largest_change_of_a_component_with_finer_meshes_and_sheets_in_r²SCAN": {"equal_mean_free_paths": {"1e-10_m3_C": 0.003, "percent_of_the_largest_component": 0.2}, "equal_relaxation_times": {"1e-10_m3_C": 0.007, "percent_of_the_largest_component": 0.6}}}, "copper_calculated_likewise": {"Hall_coefficient_at_295_K_1e-10_m3_C": {"with_the_phonons'_scattering": {"r²SCAN": -0.399, "PBEsol": -0.389, "RPBE": -0.477}, "equal_mean_free_paths": {"r²SCAN": -0.357, "PBEsol": -0.358, "LAK": -0.35, "HSE06": -0.375}, "equal_relaxation_times": {"r²SCAN": -0.452, "PBEsol": -0.453, "LAK": -0.444, "HSE06": -0.472}}, "transverse_magnetoresistance_at_100_T_nm_percent": {"r²SCAN": 0.027, "PBEsol": 0.027, "LAK": 0.027, "HSE06": 0.028}}, "structure_in_r²SCAN": {"conventional_cell": {"lengths_A": [5.3158, 5.3158, 4.1746], "angles_deg": [90.0, 90.0, 120.0]}, "primitive_vectors_A": [[5.3158, 0.0, 0.0], [-2.6579, 4.6036, 0.0], [0.0, 0.0, 4.1746]], "fractional_sites": [["Ca", 0.0, 0.0, 0.0], ["Zn", 0.3333, 0.6667, 0.0], ["Zn", 0.6667, 0.3333, 0.0], ["Zn", 0.5, 0.0, 0.5], ["Zn", 0.0, 0.5, 0.5], ["Zn", 0.5, 0.5, 0.5]]}, "notes_on_the_results": {"doubts": ["In HSE06 the program warned of a possible lower state, with a gap or unpaired spins, though true metals can get that warning too. None was searched for."]}, "run_times": ["r²SCAN relaxation of the crystal, with a search for lower electronic states, in our DFT code (6 atoms): 48 s on 32 vCPUs (AMD EPYC 9755).", "r²SCAN Fermi sheets at 295 K, with their orbits in a magnetic field, in our DFT code, in which at least one calculation stopped for want of memory: 43 s on 16 vCPUs (AMD EPYC).", "r²SCAN Fermi sheets at 295 K, with their orbits in a magnetic field, in our DFT code (6 atoms): 47 s on 16 vCPUs (AMD EPYC).", "r²SCAN Fermi sheets at 0 K, with their orbits in a magnetic field, in our DFT code, 2 runs (6 atoms): 29 to 62 s each on 16 vCPUs (AMD EPYC, Intel Xeon).", "PBEsol Fermi sheets at 295 K, with their orbits in a magnetic field, in our DFT code, in which at least one calculation stopped for want of memory: 40 s on 16 vCPUs (AMD EPYC).", "PBEsol Fermi sheets at 295 K, with their orbits in a magnetic field, in our DFT code (6 atoms): 36 s on 16 vCPUs (AMD EPYC).", "LAK Fermi sheets at 295 K, with their orbits in a magnetic field, in our DFT code, in which at least one calculation stopped for want of memory: 117 s on 16 vCPUs (AMD EPYC).", "LAK Fermi sheets at 295 K, with their orbits in a magnetic field, in our DFT code (6 atoms): 65 s on 16 vCPUs (Intel Xeon).", "HSE06 Fermi sheets at 295 K, with their orbits in a magnetic field, in our DFT code, in which at least one calculation stopped for want of memory: 109 s on 16 vCPUs (AMD EPYC 9755).", "HSE06 Fermi sheets at 295 K, with their orbits in a magnetic field, in our DFT code (6 atoms): 24 s on 16 vCPUs (AMD EPYC 9R45).", "r²SCAN Fermi sheets at 295 K, for the sum over their triangles, in our DFT code (6 atoms): 21 s on 16 vCPUs (Intel Xeon).", "PBEsol Fermi sheets at 295 K, for the sum over their triangles, in our DFT code (6 atoms): 21 s on 16 vCPUs (Intel Xeon).", "LAK Fermi sheets at 295 K, for the sum over their triangles, in our DFT code (6 atoms): 39 s on 16 vCPUs (Intel Xeon).", "HSE06 Fermi sheets at 295 K, for the sum over their triangles, in our DFT code (6 atoms): 42 s on 16 vCPUs (Intel Xeon)."]}